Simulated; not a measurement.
{"formula": "Sc4AlSnN", "space_group": "Cmcm", "property": "electric field gradients and quadrupole couplings", "method": {"name": "r²SCAN", "program": "dft", "known_error": "In our tests on 74 crystals, 83 quadrupole couplings of various elements lay typically 10% from the measured ones, and within 25% four times in five, though small ones can be far off."}, "notes": ["The gradients are for atoms at rest. Vzz is the tensor's principal value of largest size. A coupling is the size of eQVzz/h, for the isotope's tabulated quadrupole moment Q (Stone, IAEA, INDC(NDS)-0833, 2021). A site's number counts its element's sites in the structure's order.", "Spin–orbit coupling is left out, which can move the gradients at and beside Sn. In our tests it moved some heavy elements' by next to nothing, and Bi's in Bi₂Se₃ by over half."], "caution": "Some of these results are doubtful; see the notes after them.", "structure": {"cell": {"a": 6.139, "b": 14.897, "c": 6.14}, "sites": [["Sc", "4c", 0, 0.093, 0.25], ["Sc", "4c", 0, 0.4044, 0.25], ["Sc", "8d", 0.25, 0.25, 0], ["Al", "4c", 0, 0.8892, 0.25], ["Sn", "4c", 0, 0.6057, 0.25], ["N", "4c", 0, 0.2496, 0.25]], "relaxed_in": "r²SCAN", "starting_structure": "a calculated one from the Alexandria database"}, "values": {"sites": {"Sc1": {"Vzz_1e21_V_per_m2": -2.4, "asymmetry": 0.28, "isotope": "45Sc", "quadrupole_coupling_size_MHz": 12.7, "highest_NQR_line_MHz": 2.71}, "Sc2": {"Vzz_1e21_V_per_m2": -2.7, "asymmetry": 0.27, "isotope": "45Sc", "quadrupole_coupling_size_MHz": 14.3, "highest_NQR_line_MHz": 3.05}, "Sc3": {"Vzz_1e21_V_per_m2": -7.7, "asymmetry": 0.28, "isotope": "45Sc", "quadrupole_coupling_size_MHz": 40.9, "highest_NQR_line_MHz": 8.7}, "Al": {"Vzz_1e21_V_per_m2": -0.36, "asymmetry": 0.04, "Vzz_axis": "along b (towards a neighbouring Sc)", "isotope": "27Al", "quadrupole_coupling_size_MHz": 1.28, "highest_NQR_line_MHz": 0.385}, "Sn": {"Vzz_1e21_V_per_m2": -3.94, "asymmetry": 0.08}, "N": {"Vzz_1e21_V_per_m2": 2.25, "asymmetry": 0.01, "isotope": "14N", "quadrupole_coupling_size_MHz": 1.11, "highest_NQR_line_MHz": 0.838}}}, "ground_state": {"method": "r²SCAN", "program": "dft", "energy_above_hull_meV_per_atom": 88, "magnetic_order": "none"}, "notes_on_the_results": {"notes": ["By Löwdin's projections, Al's p orbital along the axis of Vzz holds 1.00 electrons, and the two across it 0.94 each on average. These counts move charge from anions to cations, so they compare only between sites with like neighbours, and to about 0.03 electron. In our tests an imbalance of under 0.2 electron followed the gradient poorly.", "At Sc1, Sc2, Sc3, Sn and N, a coarser mesh of k-points may change the gradient by up to a quarter, or by 0.04 × 10²¹ V/m² where it is small.", "The remaining notes are on the crystal's structure and ground state.", "The ground state's bands, in r²SCAN, touch or overlap only slightly, and that functional can close a real gap."]}, "run_times": {"this_property": ["r²SCAN single point with electric field gradients, 2 runs (14 atoms): 13 s (320 k-points) and 20 s (756 k-points) on 16 vCPUs (Intel Xeon).", "r²SCAN single point (14 atoms, 320 k-points): 12 s on 16 vCPUs (AMD EPYC).", "Together these used 12 vCPU-minutes."]}}